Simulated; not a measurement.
{"formula": "Cu2GeSe3", "space_group": "Imm2", "property": "electron–phonon coupling and superconductivity", "method": {"name": "An attempt at harmonic phonons and their coupling to the electrons by linear response in r²SCAN, without spin–orbit coupling, and then at the isotropic Eliashberg equations, with an assumed μ* of 0.13, the conventional value (arXiv:cond-mat/9604124), which we take at the phonons' root mean square energy", "program": "dft"}, "notes": ["The DFT code relaxed the crystal again in r²SCAN, where its volume is the same. Linear response gave its harmonic phonons and their coupling to the electrons, on a mesh that stands for a supercell 12 Å wide. The electrons' smearing of 0.4 eV, with which the phonons were calculated, can hide a weak charge-density wave. For the sums over the Fermi surface, the phonons and their coupling were interpolated onto a much denser mesh.", "The remaining notes are on the crystal's structure and ground state.", "r²SCAN puts Cu's and Ag's filled d levels too high, so such a compound's gap is typically 0.6 to 1.1 eV too narrow, and can close."], "caution": "Some of these results are doubtful; see the notes after them.", "structure": {"cell": {"a": 3.986, "b": 11.727, "c": 5.537}, "sites": [["Cu", "4d", 0, 0.3327, 0], ["Ge", "2a", 0, 0, 0.0293], ["Se", "2b", 0, 0.5, 0.255], ["Se", "4d", 0, 0.1699, 0.2629]], "relaxed_in": "r²SCAN", "starting_structure": "a calculated one from the Materials Project"}, "values": {"electron_phonon_coupling_lambda": null, "superconducting_temperature_K": null}, "ground_state": {"method": "r²SCAN", "program": "dft", "energy_above_hull_meV_per_atom": 12, "magnetic_order": "none"}, "notes_on_the_results": {"notes": ["No value is given. It is a semimetal or a poor metal, with a plasma energy of 1.2 eV in r²SCAN, whose few carriers depend too much on the functional and the mesh.", "The run's numbers follow all the same. They may be far off.", "Coupling: λ = 0.13, with 0.12 states per eV per atom at r²SCAN's Fermi level. The phonons that couple have a logarithmic mean of 10.2 meV and a root mean square of 17.5 meV, so λ⟨ω²⟩ = 39 meV². That product goes inversely as the mass of the atoms that move, so it weighs light atoms most, and compares the strength of scattering only between crystals of like masses. The highest phonon is 34.6 meV.", "Phonons under 9.3 meV give half of λ. By wavevector, the 6% of the zone that couples most strongly gives half. The three lowest of the 18 branches give 33%. By the atoms that move, Cu gives 0.04, Ge gives 0.03 and Se gives 0.06.", "Transition: the isotropic Eliashberg equations give none down to 0.1 K with an assumed repulsion of μ* = 0.13, or even 0.10.", "The coupling makes the electrons 1 + λ = 1.13 times as heavy, and with that their heat capacity over the temperature is γ = 1.94 mJ/(mol K²) per formula unit. The bands alone give a plasma energy of E = 1.2 eV and a Fermi speed of v = 0.30 × 10⁶ m/s, in the mean over directions. With no isotropic transition, no gap, penetration depth or coherence length is given.", "With an eighth of the points on the mesh for the Fermi surface, λ comes out 6% higher. The density of states on the mesh for the Fermi surface is 3% below the converged one, so λ is probably about as much too low. The figure that is given for the states at the Fermi level is the converged one, and not the mesh's. The phonons' own mesh wasn't refined. The phonons were calculated directly at none of the wavevectors that would double the primitive cell, so an instability there could be missed."], "on_the_method": {"known_error": "In our tests on 39 superconductors it gave 0.3 to 5.5 times the measured transition temperature, and typically 1.3 times, on 20 its λ was typically 1.5 times the value inferred from experiment, and a few metals that hardly superconduct, or don't, got transitions of up to 12 K. Those runs had passed the checks that this one failed."}}, "run_times": {"this_property": ["r²SCAN single point, 2 runs (6 atoms): 10 s (64 k-points) and 30 s (648 k-points) on 4 vCPUs (AMD EPYC).", "r²SCAN relaxation (6 atoms, 320 k-points, 2 steps): 22 s on 4 vCPUs (AMD EPYC).", "r²SCAN DFPT electron–phonon coupling with its ground state, Boltzmann resistivity and Eliashberg equations (6 atoms, 243 k-points, 9-point q-mesh, 4,608-point fine k- and q-mesh): 48 min on 60 vCPUs (Intel Xeon).", "Together these used 48 vCPU-hours."]}}